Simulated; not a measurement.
{"formula": "Nd2Zn17", "space_group": "R-3m", "property": "Bader charges", "method": {"name": "r²SCAN, with Bader's analysis of the density", "program": "our DFT code", "known_error": "In our tests on ten compounds of lanthanides with 4f in the core, our DFT code's charge on the lanthanide was 0.03 to 0.08 e higher than VASP's, and no other element's differed by more."}, "notes": ["Sites are numbered by element in the order of the structure's list, and are given only where an element's atoms differ by 0.05 e or more.", "A Bader charge is not an oxidation state: in a salt it's usually smaller, and in an alloy it also counts how the atoms share the space.", "Our own script averages the atoms' charges, and gives any maximum of the density on a bond between two like atoms of a non-metal or metalloid to those atoms.", "Electrons between the atoms, as in an electride, count as an atom's unless the density has a maximum there.", "The remaining notes are on the crystal's structure and ground state.", "Nd is calculated as trivalent, with its 4f electrons held in the core, so their moment and levels are left out. Its PAW file is pslibrary's, regenerated with an added f projector that was set by agreement with VASP."], "values": {"mean_charges_e": {"Nd": 1.42, "Zn": -0.17}, "charges_of_unlike_sites_e": {"Zn1": -0.11, "Zn2": -0.13, "Zn3": -0.17, "Zn4": -0.2}, "mean_basin_volumes_Å3": {"Nd": 20.4, "Zn": 15.3}}, "structure": {"cell": {"a": 8.937, "c": 13.08}, "sites": [["Nd", "6c", 0, 0, 0.3357], ["Zn", "6c", 0, 0, 0.0983], ["Zn", "9d", 0.5, 0, 0.5], ["Zn", "18f", 0.2918, 0, 0], ["Zn", "18h", 0.1633, 0.8367, 0.488]], "relaxed_in": "r²SCAN", "starting_structure": "a measured one from the Crystallography Open Database"}, "ground_state": {"method": "r²SCAN", "program": "our DFT code", "energy_above_hull_meV_per_atom": 0, "magnetic_order_without_4f_moments": "none"}, "run_times": {"this_property": ["Our DFT code, r²SCAN single point with Bader charges (19 atoms, 400 k-points): 25 s on 16 vCPUs (AMD EPYC)."]}}